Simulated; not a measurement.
{"formula": "Ta4Nb3Co6", "space_group": "R-3m", "property": "relaxed structure and formation energy", "method": {"name": "r²SCAN", "program": "dft", "known_error": "On magnetic metals in our tests, it missed measured formation enthalpies by 0.08 eV per atom and volumes by 2% on average. Its competing phases and elements may have used any of our builds. Put on one zero, their energies agreed within 0.13 meV per atom in nine of ten, but about one magnetic run in fifty ended in another state."}, "notes": ["A learned potential took the relaxation's first steps, and DFT finished it. No distortion of lower symmetry was looked for, except any that an order of spins or orbitals brings, so the crystal may be unstable against one.", "The values with spin–orbit coupling rest on a further run, with no atom moved and the spins started along c. All the others leave it out.", "The hull is built from a list of measured and predicted phases of these elements, in the same method. Most of those were relaxed by a learned potential and then loosely by DFT, which in a few left the potential's cell as it was.", "In our tests the cohesive energies of 22 transition metals missed by 0.4 eV per atom on average, and a compound carries its elements' errors in proportion.", "The states at the Fermi level are averaged over about 0.1 eV.", "A label such as Ta1 counts that element's sites, in the structure's order.", "The formation energy is relative to bcc Ta, bcc Nb and ferromagnetic fcc Co (lower in r²SCAN than its usual form).", "r²SCAN puts the magnetic metals Cr, Fe and Co too low in energy beside many of their compounds, so one that has been made can seem unstable, most of all where that element is among its competing phases. In our tests, the formation energies of CoSb, Co₂P, Zr₂Co, HfCo₂, FeGe, FeSi and Cr₃Si lay about 0.1 to 0.2 eV per atom above measured ones, but those of Pt's alloys with Cr or Fe (CrPt₃, FePt, FePt₃ and Fe₃Pt) lay about as far below."], "caution": "Some of these results are doubtful; see the notes after them.", "values": {"formation_energy_eV_per_atom": -0.114, "energy_above_hull_meV_per_atom": 54, "cohesive_energy_eV_per_atom": 6.23, "band_gap_eV": 0.0, "states_at_fermi_level_per_eV_per_atom": 0.91, "unenhanced_sommerfeld_coefficient_mJ_per_K2_per_mol_of_atoms": 2.14, "density_g_per_cm3": 12.2, "volume_Å3_per_atom": 14.2, "magnetic_order": "ferrimagnetic", "kind_of_order_is_decided_in_this_method": false, "net_moment_μB_per_formula_unit": 1.08, "formation_energy_with_spin_orbit_eV_per_atom": -0.118, "band_gap_with_spin_orbit_eV": 0.0, "states_at_fermi_level_with_spin_orbit_per_eV_per_atom": 0.93, "dimensions_of_bonding": 3, "is_polar": false, "nearest_neighbours_Å": {"Co–Co": 2.42, "Nb–Co": 2.5, "Nb–Nb": 2.52, "Ta–Co": 2.7, "Ta–Nb": 2.71}, "neighbours": {"Ta1": "6 Co (3 at 2.70 and 3 at 2.72 Å), 3 Ta at 2.87 Å and 6 Nb (3 at 3.12 and 3 at 3.14 Å)", "Ta2": "4 Nb (1 at 2.71 and 3 at 2.89 Å), 9 Co (3 at 2.76 and 6 at 2.99 Å) and 3 Ta at 2.95 Å", "Nb1": "6 Co at 2.50 Å and 6 Ta at 2.89 Å [icosahedron]", "Nb2": "1 Nb at 2.52 Å, 6 Co at 2.69 Å and 7 Ta (1 at 2.71, 3 at 3.12 and 3 at 3.14 Å)", "Co": "4 Co (2 at 2.42 and 2 at 2.55 Å), 3 Nb (1 at 2.50 and 2 at 2.69 Å) and 5 Ta at 2.70 to 2.99 Å [icosahedron]"}, "lowest_mixture_of_other_formulas": [{"formula": "TaCo", "space_group": "Pm-3m", "share_of_atoms": 0.615, "formation_energy_eV_per_atom": -0.207, "structure_is_from": "the Materials Project"}, {"formula": "Nb2Co", "space_group": "I4/mcm", "share_of_atoms": 0.231, "formation_energy_eV_per_atom": -0.094, "structure_is_by_analogy": true}, {"formula": "NbCo", "space_group": "Pm-3m", "share_of_atoms": 0.154, "formation_energy_eV_per_atom": -0.127, "structure_is_from": "the Materials Project"}], "energy_above_that_mixture_meV_per_atom": 54}, "structure": {"cell": {"a": 4.963, "c": 25.958}, "sites": [["Ta", "6c", 0, 0, 0.1654], ["Ta", "6c", 0, 0, 0.3471], ["Nb", "3a", 0, 0, 0], ["Nb", "6c", 0, 0, 0.4514], ["Co", "18h", 0.1623, 0.8377, 0.7446]], "relaxed_in": "r²SCAN", "before_relaxation": {"source": "a calculated one from the Open Quantum Materials Database", "space_group": "R-3m", "cell": {"a": 4.969, "c": 26.071}, "sites": [["Ta", "6c", 0, 0, 0.1663], ["Ta", "6c", 0, 0, 0.3461], ["Nb", "3a", 0, 0, 0], ["Nb", "6c", 0, 0, 0.4508], ["Co", "18h", 0.1627, 0.8373, 0.745]]}}, "notes_on_the_results": {"notes": ["Another structure of this formula, one from OQMD in space group R-3m too but with its atoms arranged differently, lies 9 meV per atom below the crystal. That structure has a formation energy of −0.124 eV per atom and 14.3 Å³ per atom, and is listed with 13 atoms in its primitive cell. On its own mesh of k-points, that structure's gap is zero in r²SCAN.", "The magnetic order is undecided, since the lowest states are too close to rank with confidence. DFT often gives a metal weak moments that the real one lacks, so this one's may not be real.", "In its magnetic order, a distortion strains the crystal by up to 0.8%, which is averaged out in the structure that is given."]}, "run_times": {"relaxation_and_ground_state": ["The learned potential PET-OMat, first guess at the structure, which DFT may not use (13 atoms): 8 s on 4 vCPUs (Intel Xeon).", "r²SCAN single point, 6 runs (13 atoms): from 13 s (196 k-points, light settings) to 50 s (196 k-points, spin-polarised, light settings) on 4 vCPUs (Intel Xeon), summing to 2.6 min.", "r²SCAN single point, 12 runs (spin-polarised): from 13 s (26 atoms, 98 k-points, light settings) to 74 s (13 atoms, 500 k-points) on 16 vCPUs, summing to 8.7 min.", "r²SCAN relaxation, 7 runs (spin-polarised): from 17 s (13 atoms, 256 k-points, 7 steps) to 97 s (26 atoms, 120 k-points, 8 steps) on 16 vCPUs, summing to 5.1 min.", "r²SCAN single point (13 atoms, 50 k-points, spin-polarised): 67 s on 4 vCPUs (Intel Xeon).", "r²SCAN single point with band energies (13 atoms, 500 k-points, bands at 356 k-points, spin-polarised): 43 s on 16 vCPUs (AMD EPYC).", "r²SCAN single point with density of states (13 atoms, 108 k-points, 864-point k-mesh for the density of states, spin-polarised): 39 s on 16 vCPUs (Intel Xeon).", "r²SCAN+SOC single point with density of states (13 atoms, 108 k-points, 864-point k-mesh for the density of states): 62 s on 16 vCPUs (AMD EPYC).", "Together these used 4.6 vCPU-hours."]}}